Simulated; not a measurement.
{"material": "amorphous As₃₄Sb₈Te₅₈", "nominal_atomic_percent": {"As": 34.0, "Sb": 8.0, "Te": 58.0}, "how_its_cells_were_made": "A learned potential (a NEP) cooled 6 melts of about 100 atoms (starting temperature 1200 K) at 0.7 to 2.1 K/ps, under 0.3 GPa, and another, PET-MAD, annealed them. VASP, in r²SCAN+rVV10 without spin, then relaxed each glass's atoms and volume at 0 K. The melts were cooled under a load, which was chosen to bring six trial glasses near their measured densities. So fast a quench leaves more disorder than a real glass has, and the composition may really crystallise or unmix.", "cell": "Number 4 of 6. One cell's values scatter about the glass's.", "atoms_in_the_cell": {"As": 34, "Sb": 8, "Te": 58}, "structure": {"method": "A learned potential's quench, last relaxed in r²SCAN+rVV10 by our DFT code.", "cubic_cell_side_angstrom": 14.811, "positions_angstrom": {"As": [[13.31, 0.16, 0.7], [3.88, 14.16, 13.45], [0.55, 5.08, 13.12], [0.31, 8.92, 12.72], [8.36, 6.74, 0.02], [0.49, 4.71, 5.71], [11.89, 13.02, 0.33], [12.99, 0.71, 7.92], [1.01, 4.34, 9.06], [0.38, 0.46, 6.77], [6.32, 13.35, 1.02], [14.42, 8.56, 5.56], [12.55, 14.74, 3.73], [11.64, 8.22, 12.0], [13.05, 4.74, 12.31], [3.69, 8.03, 9.73], [11.96, 6.47, 13.73], [0.43, 10.47, 10.7], [9.53, 7.02, 11.3], [12.74, 12.9, 9.95], [3.43, 7.31, 12.09], [4.52, 3.14, 12.72], [13.03, 4.49, 1.61], [13.79, 12.03, 12.02], [6.79, 0.2, 6.9], [11.27, 12.77, 2.7], [7.73, 3.62, 9.04], [1.04, 6.88, 11.52], [2.69, 9.44, 13.24], [9.76, 5.42, 13.25], [0.77, 13.99, 1.05], [11.99, 4.33, 3.88], [13.77, 2.95, 4.86], [6.01, 14.41, 4.6]], "Sb": [[2.55, 4.29, 2.44], [8.53, 13.03, 7.57], [3.17, 11.96, 6.34], [7.32, 3.67, 4.99], [10.43, 8.66, 6.32], [13.54, 11.15, 2.74], [3.2, 7.76, 5.55], [7.26, 7.77, 4.75]], "Te": [[8.13, 10.54, 12.4], [9.91, 9.63, 9.06], [7.62, 11.07, 1.38], [12.49, 3.13, 7.2], [5.64, 10.93, 4.47], [5.73, 1.95, 3.4], [4.67, 13.68, 8.35], [13.01, 10.75, 5.6], [2.9, 11.26, 11.23], [2.75, 10.02, 3.84], [5.72, 3.55, 7.36], [10.53, 1.42, 10.61], [6.58, 4.79, 0.55], [10.18, 2.42, 3.14], [1.39, 3.22, 11.43], [12.54, 10.42, 8.98], [6.32, 7.65, 9.48], [5.78, 9.14, 0.91], [9.07, 1.62, 5.91], [0.25, 13.76, 3.66], [0.8, 12.91, 7.76], [6.49, 13.88, 13.28], [3.42, 14.41, 4.9], [1.28, 8.98, 7.55], [10.62, 5.27, 9.65], [11.76, 13.97, 6.13], [6.74, 5.21, 11.01], [4.55, 1.33, 10.81], [12.72, 8.65, 1.57], [5.61, 9.16, 6.73], [0.96, 6.32, 3.56], [11.29, 2.92, 0.38], [9.83, 14.67, 14.49], [1.12, 7.74, 0.73], [9.55, 6.13, 2.32], [5.27, 6.12, 3.82], [0.74, 13.95, 12.29], [8.82, 14.56, 2.21], [3.35, 6.12, 0.31], [12.67, 6.93, 6.64], [3.75, 12.59, 0.83], [0.21, 2.76, 1.81], [3.38, 5.62, 8.65], [10.3, 9.62, 13.83], [10.29, 8.71, 2.95], [2.19, 2.0, 8.08], [2.65, 3.26, 5.45], [8.78, 6.31, 6.66], [10.43, 13.49, 11.05], [7.5, 1.33, 10.41], [6.6, 11.98, 9.35], [6.24, 8.61, 12.91], [8.48, 11.46, 5.26], [3.41, 1.68, 14.63], [13.63, 1.0, 13.07], [13.26, 6.08, 10.02], [0.77, 11.38, 0.6], [7.18, 2.99, 13.25]]}}, "density": {"method": "The volume that VASP's r²SCAN+rVV10 gave after the learned potential's quench.", "known_error": "It was about 4% under the measured density in 32 chalcogenide glasses and films.", "g_per_cm3": 5.58}, "thermal_conductivity": {"method": "Calculated by the harmonic theory of Allen and Feldman, in r²SCAN+rVV10 without spin, by our plane-wave PAW DFT code. That relaxed the cell's atoms again at its volume, to 0.003 eV/Å, and found its force constants by perturbation theory, at 300 eV and Γ. They were interpolated to 4×4×4 wavevectors. The long-ranged forces of the Born charges are left out in this cell, where the filled and empty levels at that k-point, which may be a defect's, lie within 0.5 eV, and the levels there are smeared by 0.05 eV. A mode's diffusivity sums its couplings to the others by the heat flux, and we gave that sum's delta function a Gaussian's standard deviation of 0.29 meV, which is four spacings of the lower half of the modes. The modes have Bose–Einstein statistics, and the structure is frozen at every temperature. Anharmonicity, the long free paths of sound waves, any electrons' heat and a film's interfaces are left out.", "known_error": "It usually reads low, and it failed its check on changes. For about 35 chalcogenide glasses and films at room temperature, it gave a median of about 0.75 of the measured value, and 0.6 to 1.15 for eight in ten. Most bulk selenides read about 0.7, as did Ge₂Sb₂Te₅, the best-measured film, while one laboratory's films and two Te-rich glasses mostly read high. It followed the changes among bulk Ge–Ga–Se glasses, but among like tellurides it did worse than assuming none. Other temperatures are unchecked, and many such glasses soften or crystallise below 600 K.", "cautions": ["Some of these results are doubtful; see the notes after them."], "at_300_k_w_per_m_k": 0.152, "along_x_y_and_z_at_300_k_w_per_m_k": [0.177, 0.139, 0.141], "by_temperature_w_per_m_k": {"100 K": 0.144, "150 K": 0.149, "200 K": 0.151, "250 K": 0.152, "300 K": 0.152, "400 K": 0.153, "500 K": 0.153, "600 K": 0.153}, "notes_on_the_results": {"cautions": ["In this cell, some interpolated modes away from Γ are imaginary, and are left out."]}}, "notes_on_the_results": {"remarks": ["1 of the 6 melts showed Bragg peaks at first, and ended amorphous only when cooled again, faster."]}, "run_times": ["r²SCAN+rVV10 relaxation, perturbation theory and Allen–Feldman sums in our DFT code (100 atoms): 2,767 s on 16 vCPUs (AMD EPYC)."]}